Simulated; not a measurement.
{"formula": "TiBr2F", "space_group": "Immm", "property": "Bader charges", "method": {"name": "r²SCAN+U+rVV10 (U = 1.4 eV on Ti), with Bader's analysis of the density", "program": "our DFT code", "known_error": "In our tests on over 100 crystals, our DFT code's and VASP's mean charges of an element differed by 0.01 e in the median, and by about 0.3 e at most, in perchlorates, where our DFT code's match a calculation with all the electrons."}, "notes": ["A Bader charge is not an oxidation state: in a salt it's usually smaller, and in an alloy it also counts how the atoms share the space.", "Our own script averages the atoms' charges, and gives any maximum of the density on a bond between two like atoms of a non-metal or metalloid to those atoms.", "The remaining notes are on the crystal's structure and ground state.", "In our tests on five chlorides and bromides, the gap in r²SCAN with a U was up to 1.5 eV too narrow. We have tested no fluoride, whose gap may be several eV too narrow.", "r²SCAN+U+rVV10 can choose the wrong magnetic order, or give one to a crystal that really has none.", "A U can give moments to a compound with one d electron that really has none, as it does the metal SrVO₃, and VO₂, whose ions really pair."], "caution": "The crystal's structure or ground state is in some doubt; see the notes after the results.", "values": {"mean_charges_e": {"Ti": 1.95, "Br": -0.59, "F": -0.76}, "mean_basin_volumes_Å3": {"Ti": 9.5, "Br": 34.6, "F": 14.0}}, "structure": {"cell": {"a": 3.702, "b": 3.902, "c": 12.842}, "sites": [["Ti", "2a", 0, 0, 0], ["Br", "4j", 0.5, 0, 0.1413], ["F", "2d", 0.5, 0, 0.5]], "relaxed_in": "r²SCAN+U+rVV10 (U = 1.4 eV on Ti)", "starting_structure": "a calculated one, made by putting other elements into a structure from the Materials Project or the Crystallography Open Database and relaxing it with the learned potential PET-OMat"}, "ground_state": {"method": "r²SCAN+U+rVV10", "program": "our DFT code", "energy_above_hull_meV_per_atom": 0, "magnetic_order": "antiferromagnetic"}, "notes_on_the_results": {"notes": ["The remaining notes are on the crystal's structure and ground state.", "Learned potentials relaxed some other structures of this formula and put them higher, and DFT didn't calculate them, so one may still be lower."]}, "run_times": {"this_property": ["Our DFT code, r²SCAN+U+rVV10 single point with Bader charges (8 atoms, 240 k-points, spin-polarised): 19 s on 16 vCPUs (Intel Xeon)."]}}